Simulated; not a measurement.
{"formula": "CoIr2Ga4", "space_group": "R-3m", "property": "orbital make-up of the electronic states", "method": {"name": "r²SCAN, with Löwdin's projections of the states", "program": "our DFT code", "known_error": "In our tests on 61 crystals, our DFT code and VASP agreed within 0.05 eV on a centre and 1 point on a share nine times in ten, but another choice of orbitals often changes a share by 10 to 60% of itself, and typically moves a centre by 0.1 eV, or by 0.3 for an early metal's d and 0.7 for a metal's p."}, "notes": ["Our DFT code projects the states on free atoms' orbitals, made orthogonal by Löwdin's method, and our own script averages over energy, so counts and shares are approximate.", "A shell's centre is the mean energy of the middle 80% of its filled states, over all its element's atoms, and its marks are the means around their 10% and 90% points. Its count includes its share of the bonds, so a formally empty shell has one too.", "Energies are from the Fermi level, and states are counted down to −12 eV, or −17 for Ga 4s and Ga 4p. A shell may have gaps between its marks, so its centre is a mean and needn't be a level. Weight in a distant band can pull a mark far out, and the centre too.", "Densities of states are of both spins, and are converged to about 5%, except beside narrow peaks and in dips. Those at the Fermi level are averaged over about 0.1 eV, so beside a steep edge they take in its tail.", "The rest of the states lies in shells that aren't named, such as most elements' outer s, or in no orbital, as between the atoms. Most metals' empty p shells aren't projected on, so their neighbours' counts and shares take in part of that weight.", "These states are calculated without spin–orbit coupling, which would split Ir 5d.", "The remaining notes are on the crystal's structure and ground state.", "r²SCAN puts the magnetic metals Cr, Fe and Co too low in energy beside many of their compounds, so one that has been made can seem unstable, most of all where that element is among its competing phases.", "r²SCAN can give a metal moments that are too large, or that the real one lacks, and can choose the wrong order."], "values": {"filled_shells": {"Co 3d": {"electrons_per_atom": 7.9, "centre_eV": -1.91, "lower_mark_eV": -4.1, "upper_mark_eV": -0.7}, "Ir 5d": {"electrons_per_atom": 8.1, "centre_eV": -3.12, "lower_mark_eV": -5.7, "upper_mark_eV": -1.3}, "Ga 4s": {"electrons_per_atom": 1.0, "centre_eV": -7.55, "lower_mark_eV": -10.3, "upper_mark_eV": -3.7}, "Ga 4p": {"electrons_per_atom": 2.1, "centre_eV": -4.42, "lower_mark_eV": -8.9, "upper_mark_eV": -1.0}}, "states_at_the_fermi_level_per_eV_per_atom": 0.4, "mean_states_per_eV_per_atom_in_ranges_from_the_fermi_level": {"−1.5 to 0 eV": 0.65, "−0.3 to 0 eV": 0.41, "0 to 0.3 eV": 0.4, "0 to 1.5 eV": 0.33}, "shares_at_the_fermi_level_percent": {"Co 3d": 33, "Ga 4p": 30, "Ir 5d": 27, "Ga 4s": 4, "the rest": 6}, "states_at_the_fermi_level_per_eV_per_atom_of_its_element": {"Co 3d": 0.91, "Ir 5d": 0.37, "Ga 4s": 0.029, "Ga 4p": 0.21}}, "structure": {"cell": {"a": 4.201, "c": 20.168}, "sites": [["Co", "3a", 0, 0, 0], ["Ir", "6c", 0, 0, 0.2545], ["Ga", "6c", 0, 0, 0.129], ["Ga", "6c", 0, 0, 0.3825]], "relaxed_in": "r²SCAN", "starting_structure": "a calculated one from the Alexandria database"}, "ground_state": {"method": "r²SCAN", "program": "our DFT code", "energy_above_hull_meV_per_atom": 42, "magnetic_order": "ferromagnetic"}, "notes_on_the_results": {"notes": ["Within 1.5 eV of the Fermi level the density of states, per eV and atom and averaged over about 0.1 eV, is highest (1.17) at the lower end of that range. Within 1.5 eV of the Fermi level it is lowest (0.22) at the upper end of that range."]}, "run_times": {"this_property": ["Our DFT code, r²SCAN single point with density of states (7 atoms, 10×10×10 k-mesh, 18×18×18 k-mesh for the density of states, spin-polarised): 56 s on 16 vCPUs (AMD EPYC)."]}}